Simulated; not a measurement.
{"formula": "K2UPuSe4", "space_group": "P2/m", "property": "Bader charges", "method": {"name": "r²SCAN+rVV10, with Bader's analysis of the density", "program": "our DFT code", "known_error": "In our tests on over 100 crystals, our DFT code's and VASP's mean charges of an element differed by 0.01 e in the median, and by about 0.3 e at most, in perchlorates, where our DFT code's match a calculation with all the electrons."}, "notes": ["A Bader charge is not an oxidation state: in a salt it's usually smaller, and in an alloy it also counts how the atoms share the space.", "Our own script averages the atoms' charges, and gives any maximum of the density on a bond between two like atoms of a non-metal or metalloid to those atoms.", "Electrons between the atoms, as in an electride, count as an atom's unless the density has a maximum there.", "The values leave out spin–orbit coupling.", "The remaining notes are on the crystal's structure and ground state.", "A partly filled 5f shell has several states in r²SCAN, and a calculation can end in one that is up to 0.1 eV per atom above the lowest, with another gap and another ranking of the magnetic orders.", "The ground state's moments on uranium and plutonium are the spins alone, without the orbital moments that spin–orbit coupling brings. The real moments on uranium and plutonium, and their order, may be quite different, or they may vanish.", "r²SCAN+rVV10 can give a metal moments that are too large, or that the real one lacks, and can choose the wrong order."], "caution": "The crystal's structure or ground state is in some doubt; see the notes after the results.", "values": {"mean_charges_e": {"K": 0.8, "U": 1.87, "Pu": 1.69, "Se": -1.29}, "mean_basin_volumes_Å3": {"K": 21.5, "U": 22.6, "Pu": 22.2, "Se": 38.3}}, "structure": {"cell": {"a": 7.439, "b": 4.294, "c": 7.943, "beta": 108.19}, "sites": [["K", "1a", 0, 0, 0], ["K", "1e", 0.5, 0.5, 0], ["U", "1f", 0, 0.5, 0.5], ["Pu", "1g", 0.5, 0, 0.5], ["Se", "2m", 0.2362, 0, 0.7122], ["Se", "2n", 0.2617, 0.5, 0.2885]], "relaxed_in": "r²SCAN+rVV10", "starting_structure": "a calculated one from the Alexandria database"}, "ground_state": {"method": "r²SCAN+rVV10", "program": "our DFT code", "energy_above_hull_meV_per_atom": 0, "magnetic_order": "antiferromagnetic"}, "notes_on_the_results": {"notes": ["The remaining notes are on the crystal's structure and ground state.", "In its magnetic order, a distortion shifts atoms by up to 0.02 Å, which is averaged out in the structure that is given.", "r²SCAN puts the filled 5f levels of uranium and plutonium too high and the empty ones too low, which can close a gap."]}, "run_times": {"this_property": ["Our DFT code, r²SCAN+rVV10 single point with Bader charges, with its SCF unconverged (32 atoms, 108 k-points, spin-polarised): 63 min on 16 vCPUs (Intel Xeon).", "Our DFT code, r²SCAN+rVV10 single point with Bader charges (32 atoms, 108 k-points, spin-polarised): 1.8 h on 32 vCPUs (Intel Xeon).", "Together these used 73 vCPU-hours."]}}